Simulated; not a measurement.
{"step": "Ti(CH3)Cl3* → Ti(CH3)Cl2* + Cl*", "covered_by": "CH3*, 12 in the cell, or 8.8 a nm²", "face": "C54-TiSi₂(111)", "about": "Part of a network of reactions for the thermal atomic layer deposition of TiSi2 on itself. The slab was cut from the crystal at rev-vdW-DF2's lattice (a = 4.805, b = 8.267, c = 8.541 Å), and is 6.9 Å thick, with its lowest 42% of atoms held and Si outermost. In rev-vdW-DF2 it had the lowest surface energy of 26 endings of 9 low-index faces that aren't polar, each in its smallest cell, at chemical potentials midway between those of the film's equilibria with its two neighbouring solids. In rev-vdW-DF2's tests of this slab with Cl, CO and an adatom, a finer k-mesh than the energies' moved an energy of adsorption by up to 0.01 eV (1.1%), a wider cell (where the site was the same) by 0.006 eV (0.5%), and more held layers by 0.04 eV (3.5%), where the percentages are of those energies' mean size. The film is taken to be this form of the crystal, though it may grow in another, or be amorphous.", "method": "Plane-wave PAW DFT in our DFT code. rev-vdW-DF2 made the structures and vibrations, from starts that learned potentials proposed, and r²SCAN+rVV10, optB88-vdW and RPBE are single points on those structures. optB88-vdW is close kin to rev-vdW-DF2, so their agreement shows little. RPBE has no dispersion, so it binds large fragments too weakly, to the slab and to each other. A star marks what is adsorbed. Energies are electronic, with no zero-point energy unless they say so. PET-MAD ran with D3 dispersion. The slab is Ti24Si48, with its lowest 30 atoms held, in a cell of 1.36 nm² by 27.5 Å, with a dipole correction. Its k-mesh is 2×2 shifted for structures and 3×3 for energies, which are extrapolated from a Gaussian smearing of 0.2 eV. Each energy had a search for lower electronic states. rev-vdW-DF2's also tested for a magnet, and the other methods have spin only where it found one. In a bond or a structure the slab's atoms are marked (s) and the layer's (l), and z is from the slab's highest atom under the layer alone. Atoms count as bonded within 1.22 times the sum of their covalent radii plus 0.1 Å, and hollows of different stacking aren't told apart. Wavenumbers are with the slab held still, so by the reduced mass the stretch of a bond to one of its atoms is too low, by up to about half where that atom is much the lighter. The layer is held still too, so the stretch of a heavy atom's bond to one of its light atoms can be several times too low. The layer's copies are spectators, and whatever the equation names is added to them. Every structure has that same count, which stay whole on the slab but are arranged anew, and its energy is taken against the layer alone, as its own search arranged it, which needn't be the lowest way. What is added can squeeze the spectators into the rest of a small cell, which can cost more than on a wide face at this coverage. Only a metal atom that is added, bare or in a complex, may bond to spectators, and not if one of its ligands is their like. Any other bond to one counts as another species, and so as another step. Whether such a layer would form, or last at a process's temperature, isn't tested here. Each reactant and product is at its lowest found, in a cell of its own with the whole layer. But Ti(CH3)Cl3* was sought by landing the free molecule, so a lower form may lie behind a barrier. A path may pass through such a form, and the values still count from the given one.", "the_layer_alone_in_rev-vdW-DF2": {"copies_by_their_bonds": {"C to 1 Si": 8, "C to 1 Si and 1 Ti; H to 1 Ti": 4}, "it_rebuilds_the_face": "It moves atoms of the slab by up to about 1.4 Å."}, "search": "The learned potential PET-MAD began 36 scans and 80 guesses with the bonds half made, tried tops in 144 further arrangements of the spectators, and refined the lowest. DFT tried 1 of its lowest paths, and a lower one may exist. Moves between sites, of the spectators too, are taken to be faster than the step.", "known_errors": ["Against 15 barriers of small molecules on Ru, Rh, Ir and NiAl, derived from measurements (three are those of functionals that match molecular beams, one of them RPBE), the mean absolute error was 0.41 eV (46% of the mean size) in rev-vdW-DF2, 0.50 (55%) in r²SCAN+rVV10, 0.35 (39%) in optB88-vdW and 0.16 (18%) in RPBE. On average rev-vdW-DF2 put the 7 from the gas 0.56 eV (77%) too low, the 5 splittings on the surface 0.29 eV (31%) too low and the 3 recombinations 0.28 eV (22%) too high. In rev-vdW-DF2, 29 differences between them of over 0.2 eV (0.87 on average) were 58% off, and 86% had the right sign. So rev-vdW-DF2 missed our pass mark (0.2 eV and 25%, with differences under 50% off and 85% right in sign). RPBE met it. Trends between faces are barely tested. No measured case had a halogen, a precursor or a large ligand, or was on Mo or a silicide.", "In all 26 whole reactions that were checked against tabulated enthalpies (of metal halides, carbonyls and RuO₄), all four methods put the way from the gaseous precursor to the film too far uphill, by a mean 1.6 to 1.9 eV a molecule (47% to 57% of the mean size). Their spread doesn't show this error, and how it's shared among the steps is unknown.", "That check is of clean faces. Among spectators only two values were checked, water's binding among O on Ru and CO's barrier to burning among O on Rh (with 0.44 of a layer, against the measured 0.5), and the mean absolute error was 0.18 eV (20% of the mean size) in rev-vdW-DF2, 0.33 (37%) in r²SCAN+rVV10, 0.18 (21%) in optB88-vdW and 0.27 (30%) in RPBE. These are too few for a pass.", "A lower arrangement may exist. A fragment that is no step's reactant has seldom had such a start.", "Of 161 random states and tops on covered faces, a search twice as long from another seed found one lower by over 0.1 eV for 29 (18%), by 1.12 eV at most, and only a higher one for 25. It found one for 1 of the 2 that had none.", "In 14 random cases with no spin in the narrower cells, VASP's r²SCAN+rVV10 gave the saddles' heights over their two ends within 0.008 eV of this program's on average (1.0% of their mean size), and 0.04 eV at worst."], "outcome": "The top is a saddle that was converged on DFT's forces, with a negative curvature along its mode. DFT relaxations from its two sides gave the structures before and after it. Those could stop at 0.05 eV/Å, so either may be a shelf and no true minimum.", "top_above_the_reactants_eV": {"covered": {"rev-vdW-DF2": 2.0, "r²SCAN+rVV10": 2.0, "optB88-vdW": 2.16, "RPBE": 3.43, "range": "1.43 eV, 60% of their mean size (0.16 eV without RPBE)"}, "clean": {"rev-vdW-DF2": 0.78, "r²SCAN+rVV10": 0.8, "optB88-vdW": 0.8, "RPBE": 0.89}}, "top_above_the_free_molecule_eV": {"covered": {"rev-vdW-DF2": 1.57, "r²SCAN+rVV10": 1.55, "optB88-vdW": 1.58, "RPBE": 3.57, "range": "2.02 eV, 98% of their mean size (0.03 eV without RPBE)", "signs": "agree"}, "clean": {"rev-vdW-DF2": -0.32, "r²SCAN+rVV10": -0.29, "optB88-vdW": -0.34, "RPBE": 0.98}}, "rise_of_the_top_from_the_clean_face_eV": {"rev-vdW-DF2": 1.89, "r²SCAN+rVV10": 1.84, "optB88-vdW": 1.92, "RPBE": 2.59, "range": "0.75 eV, 36% of their mean size (0.08 eV without RPBE)", "signs": "agree"}, "rates": {"about": "By transition-state theory, at kT/h over the highest in free energy of the top and the two sides, with no tunnelling, diffusion or count of equivalent paths. Where two fragments meet, a constant is per site, and is to be multiplied by both coverages. The adsorbate's atoms vibrate harmonically on a rigid slab, with imaginary modes and those under 50 cm⁻¹ raised to that, which understates the entropy of what is loosely bound. They leave out the layer's own vibrations and the entropy of its arrangements. The products apart have no energy here, so no rise to them is counted.", "°C": [200, 300, 400], "forward": {"rev-vdW-DF2_zero_point_change_to_the_top_eV": 0.01, "rev-vdW-DF2_prefactor_over_the_top_at_300_°C_per_s": "1.0e+11", "log10_rate_constant_per_s": {"rev-vdW-DF2": [-10.4, -6.6, -4.0], "r²SCAN+rVV10": [-10.4, -6.7, -4.0], "optB88-vdW": [-12.1, -8.1, -5.2], "RPBE": [-25.5, -19.2, -14.7], "range": [15.1, 12.6, 10.7], "range_without_RPBE": [1.7, 1.5, 1.2]}}, "from_the_gas": {"about": "Of an ideal gas that is trapped at every collision, and then either leaves or takes this step, on 15 sites a nm². It assumes a free way to where the path begins, which may be a ready hole in the layer, so the real chance may be orders of magnitude lower.", "collisions_per_site_and_s_at_10_Pa": [6200.0, 5600.0, 5200.0], "log10_chance_per_collision_if_the_way_in_is_free": {"rev-vdW-DF2": [-22.5, -19.3, -17.1], "r²SCAN+rVV10": [-22.3, -19.2, -17.0], "optB88-vdW": [-22.6, -19.4, -17.2], "RPBE": [-43.7, -36.9, -32.1], "range": [21.4, 17.7, 15.1], "range_without_RPBE": [0.3, 0.2, 0.2]}}}, "in_rev-vdW-DF2": {"apart": {"Ti(CH3)Cl3*": "it lies clear of the slab"}, "along_the_path": {"before": {"eV_against_the_top_on_the_structures_mesh": -0.83, "parting_Ti1–Cl6_Å": 2.22, "bonded": "it lies clear of the slab"}, "top": {"eV_against_the_top_on_the_structures_mesh": 0.0, "parting_Ti1–Cl6_Å": 3.33, "bonded": "Ti to 1 Si; Cl to 1 Si and 1 Ti"}, "after": {"eV_against_the_top_on_the_structures_mesh": -0.04, "parting_Ti1–Cl6_Å": 3.91, "bonded": "Ti to 1 Si; Cl to 1 Si and 1 Ti"}}, "at_the_top": {"bonds_to_the_slab_Å": {"Ti1–Si(s)": [2.77], "Cl6–Ti(s)": [2.53], "Cl6–Si(s)": [2.62]}, "own_bonds_Å": {"Ti1–C2": 2.08, "C2–H3": 1.1, "C2–H4": 1.1, "C2–H5": 1.1, "Ti1–Cl7": 2.22, "Ti1–Cl8": 2.22}, "bader_charge_e": -0.45, "bader_charges_e": {"Ti1": 1.69, "C2": -0.43, "H3": 0.0, "H4": 0.02, "H5": 0.02, "Cl6": -0.66, "Cl7": -0.55, "Cl8": -0.54}, "work_function_eV": {"the_layer_alone": 3.79, "with_it": 4.35}, "wavenumbers_cm-1": "35i 53 57 94 97 111 126 135 143 157 183 190 218 385 409 495 509 520 1094 1349 1368 2929 3006 3049", "to_the_nearest_spectators_Å": ["H3–H(l) 2.09", "Cl6–H(l) 2.43", "Cl6–H(l) 2.52"], "structure_Å": "Ti1 0.00 0.00 2.11; C2 -1.75 -0.83 2.86; H3 -1.79 -1.92 2.68; H4 -1.66 -0.66 3.95; H5 -2.66 -0.35 2.49; Cl6 -2.34 1.64 0.40; Cl7 0.02 2.02 3.03; Cl8 1.35 -1.19 3.40; Si(s) 0.55 0.00 -0.61; Ti(s) -3.70 1.96 -1.71; Si(s) -1.71 0.34 -1.79; H(l) -1.84 -3.74 1.66; H(l) -4.16 0.40 1.43; H(l) -1.68 3.99 1.03"}}, "notes": ["Ti(CH3)Cl3* is bound differently on the clean face (Ti to 3 Si and 1 Ti; C to 1 Si; Cl to 1 Si), so the two faces' values are of unlike states.", "In RPBE the reactant lies above the free molecule at this structure, so barriers and rates from that state mean little there."], "doubts": ["Some of these results are doubtful; see the notes after them."], "notes_on_the_results": {"doubts": ["Ti(CH3)Cl3*, with the layer, moves an atom of the slab by about 1.43 Å, so it doesn't simply lie on the face as that was cut.", "In rev-vdW-DF2 1 of 5 starts of Ti(CH3)Cl3* didn't stay as they were. The lowest of those became TiCl3* + CH3*, 0.25 eV above the given state, which may be short-lived.", "On PET-MAD 12 of 112 starts of Ti(CH3)Cl3* broke up, so it may split where it reaches the slab, as most of those starts put it in a ready hole in the layer. Its state is only the lowest that stayed whole.", "In rev-vdW-DF2 1 of 5 starts of Ti(CH3)Cl3* on the clean face didn't stay as they were. The lowest of those became TiCl3* + CH3*, 0.35 eV below the given state, which may be short-lived.", "The top, with the layer, moves an atom of the slab by about 1.94 Å, so it doesn't simply lie on the face as that was cut."]}, "run_times": ["a search for a fragment's layers with the learned potential PET-MAD (168 atoms): 6,295 s on 16 vCPUs (AMD EPYC).", "anneals by molecular dynamics, and relaxations with a learned potential, and not DFT (120 atoms): 109 s on one shared H100.", "relaxations with a learned potential, and not DFT (120 atoms): 1 s on one shared H100.", "rev-vdW-DF2 relaxation of a slab in our DFT code, 5 runs (120 atoms): 94 to 316 s each on 16 vCPUs (AMD EPYC, Intel Xeon).", "rev-vdW-DF2 single point on a slab in our DFT code, with a search for lower electronic states, 4 runs (120 to 128 atoms): 34 to 384 s each on 16 vCPUs (AMD EPYC, Intel Xeon).", "a search for a fragment's poses with the learned potential PET-MAD (80 atoms): 758 s on 16 vCPUs (AMD EPYC).", "a search for a step's saddles with the learned potential PET-MAD, 2 runs (80 to 128 atoms): 1,288 to 5,433 s each on 16 vCPUs (AMD EPYC, Intel Xeon).", "a search for a fragment's poses among spectators with the learned potential PET-MAD (128 atoms): 2,053 s on 16 vCPUs (Intel Xeon).", "rev-vdW-DF2 search for a saddle and its ends in our DFT code, with the learned potential PET-MAD choosing the steps (128 atoms): 688 s on 16 vCPUs (AMD EPYC).", "r²SCAN+rVV10 single point on a slab in our DFT code, with a search for lower electronic states, 2 runs (120 to 128 atoms): 161 to 337 s each on 16 vCPUs (AMD EPYC, Intel Xeon).", "optB88-vdW single point on a slab in our DFT code, with a search for lower electronic states, 2 runs (120 to 128 atoms): 55 to 180 s each on 16 vCPUs (AMD EPYC, Intel Xeon).", "RPBE single point on a slab in our DFT code, with a search for lower electronic states, 2 runs (120 to 128 atoms): 47 to 85 s each on 16 vCPUs (AMD EPYC, Intel Xeon).", "rev-vdW-DF2 force constants of an adsorbate by finite differences in our DFT code, 2 runs (128 atoms): 356 to 617 s each on 16 vCPUs (AMD EPYC, Intel Xeon)."]}